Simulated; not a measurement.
{"formula": "Ca2MnNi2", "space_group": "C2/m", "property": "relaxed structure and formation energy", "method": {"name": "r²SCAN", "program": "dft", "known_error": "On magnetic metals in our tests, it missed measured formation enthalpies by 0.08 eV per atom and volumes by 2% on average. Its competing phases and elements may have used any of our builds. Put on one zero, their energies agreed within 0.13 meV per atom in nine of ten, but about one magnetic run in fifty ended in another state."}, "notes": ["A learned potential took the relaxation's first steps, and DFT finished it. No distortion of lower symmetry was looked for, except any that an order of spins or orbitals brings, so the crystal may be unstable against one.", "The hull is built from a list of measured and predicted phases of these elements, in the same method. Most of those were relaxed by a learned potential and then loosely by DFT, which in a few left the potential's cell as it was.", "In our tests the cohesive energies of 22 transition metals missed by 0.4 eV per atom on average, and a compound carries its elements' errors in proportion.", "The states at the Fermi level are averaged over about 0.1 eV.", "A label such as Ca1 counts that element's sites, in the structure's order.", "Our list of phases has no other structure of this formula, so none was compared.", "A non-collinear magnetic order, of which none was calculated, may be lower.", "r²SCAN can give a metal moments that are too large, or that the real one lacks, and can choose the wrong order."], "values": {"formation_energy_eV_per_atom": -0.076, "energy_above_hull_meV_per_atom": 92, "cohesive_energy_eV_per_atom": 3.42, "band_gap_eV": 0.0, "states_at_fermi_level_per_eV_per_atom": 0.48, "unenhanced_sommerfeld_coefficient_mJ_per_K2_per_mol_of_atoms": 1.14, "density_g_per_cm3": 4.26, "volume_Å3_per_atom": 19.69, "magnetic_order": "antiferromagnetic", "kind_of_order_is_decided_in_this_method": true, "net_moment_μB_per_formula_unit": 0.0, "dimensions_of_bonding": 3, "is_polar": false, "nearest_neighbours_Å": {"Ni–Ni": 2.4, "Mn–Ni": 2.46, "Ca–Ni": 2.97}, "neighbours": {"Ca1": "6 Ni (2 at 2.97, 2 at 3.01 and 2 at 3.02 Å), 4 Mn (2 at 3.23, 1 at 3.46 and 1 at 3.47 Å) and 5 Ca (2 at 3.47, 2 at 3.50 and 1 at 3.55 Å)", "Ca2": "6 Ni (2 at 3.00, 2 at 3.03 and 2 at 3.08 Å), 4 Mn (2 at 3.22, 1 at 3.32 and 1 at 3.34 Å) and 5 Ca (2 at 3.50, 2 at 3.53 and 1 at 3.55 Å)", "Mn": "4 Ni (2 at 2.46 and 2 at 2.48 Å) and 8 Ca at 3.22 to 3.47 Å", "Ni1": "1 Ni at 2.40 Å, 2 Mn at 2.46 Å and 6 Ca (2 at 2.97, 2 at 3.00 and 2 at 3.08 Å) [1 more Ni at 2.98 Å]", "Ni2": "2 Mn at 2.48 Å, 2 Ni at 2.56 and 2.82 Å and 6 Ca (2 at 3.01, 2 at 3.02 and 2 at 3.03 Å)"}, "shortest_distances_of_other_pairs_Å": {"Mn–Mn": 3.91}, "lowest_mixture_of_other_formulas": [{"formula": "Ca3Ni2", "space_group": "C2/m", "share_of_atoms": 0.5, "formation_energy_eV_per_atom": -0.102, "structure_is_from": "our own calculations"}, {"formula": "MnNi", "space_group": "Pm-3m", "share_of_atoms": 0.4, "formation_energy_eV_per_atom": -0.292, "structure_is_from": "the Materials Project"}, {"formula": "Ca", "share_of_atoms": 0.1}], "energy_above_that_mixture_meV_per_atom": 92}, "structure": {"cell": {"a": 9.867, "b": 5.378, "c": 8.154, "beta": 114.51}, "sites": [["Ca", "4i", 0.1954, 0, 0.3521], ["Ca", "4i", 0.2003, 0, 0.8454], ["Mn", "4i", 0.4959, 0, 0.2379], ["Ni", "4g", 0, 0.2231, 0], ["Ni", "4h", 0, 0.2621, 0.5]], "relaxed_in": "r²SCAN", "before_relaxation": {"source": "a calculated one from the Alexandria database", "space_group": "Immm", "cell": {"a": 4.083, "b": 5.377, "c": 8.972}, "sites": [["Ca", "4i", 0, 0, 0.2999], ["Mn", "2b", 0, 0.5, 0.5], ["Ni", "4g", 0, 0.2613, 0]]}}, "notes_on_the_results": {"notes": ["The crystal's relaxation began in space group Immm with 5 atoms in the primitive cell, and didn't keep that symmetry.", "The formation energy is relative to fcc Ca, antiferromagnetic δ-Mn (lower in r²SCAN than its usual form) and ferromagnetic fcc Ni.", "Against the structure on which the magnetic orders were first compared, the lowest one's relaxation shifts atoms by up to 0.17 Å."]}, "run_times": {"relaxation_and_ground_state": ["The learned potential PET-OMat, first guess at the structure, which DFT may not use (5 atoms): 7 s on 4 vCPUs (AMD EPYC).", "r²SCAN single point, 10 runs (spin-polarised): from 6 s (5 atoms, 120 k-points) to 21 s (5 atoms, 1,024 k-points) on 4 vCPUs (AMD EPYC), summing to 2.0 min.", "r²SCAN single point, 7 runs (spin-polarised): from 7 s (10 atoms, 240 k-points, light settings) to 81 s (20 atoms, 256 k-points) on 16 vCPUs, summing to 3.2 min.", "r²SCAN relaxation, 4 runs (spin-polarised): from 6 s (5 atoms, 432 k-points, 5 steps) to 55 s (20 atoms, 120 k-points, 8 steps) on 16 vCPUs, summing to 1.8 min.", "r²SCAN single point with band energies (20 atoms, 256 k-points, bands at 164 k-points, spin-polarised): 2.5 min on 16 vCPUs (Intel Xeon).", "Together these used 2.2 vCPU-hours."]}}